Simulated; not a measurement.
{"formula": "SrAgAsO4", "space_group": "Imma", "property": "refractive index and optical absorption", "method": {"name": "r²SCAN by independent particles, moved to HSE06's gap, without excitons, local fields, phonons or spin–orbit coupling", "program": "dft", "known_error": "In our tests on 54 crystals with direct gaps over 1.2 eV, it missed the refractive index measured below the gap by 3% on average, while Abbe numbers were about a quarter too high, and absorption near the edge was often only half the measured."}, "notes": ["The onsets share the error of HSE06's gap. In our tests on 80 compounds of Cu or Ag, HSE06 missed the measured gap by 0.35 eV on average, and was usually too narrow.", "The remaining notes are on the crystal's structure and ground state.", "r²SCAN puts Cu's and Ag's filled d levels too high, so such a compound's gap is typically 0.8 to 1.5 eV too narrow, and can close."], "values": {"refractive_index_at_long_wavelengths": 1.9, "electronic_permittivity": 3.61, "refractive_index_at_589_nm": 1.95, "refractive_index_at_589_nm_by_polarisation": {"along a": 1.97, "along b": 1.94, "along c": 1.93}, "birefringence_at_long_wavelengths": 0.026, "birefringence_at_589_nm": 0.043, "abbe_number": 27, "onset_of_direct_absorption_at_1_per_μm_eV": 4.11, "onset_above_band_gap_eV": 1.05, "onset_of_direct_absorption_at_10_per_μm_eV": 4.78, "direct_absorption_at_589_nm_per_μm": 0, "efficiency_of_an_ideal_solar_cell_0.5_μm_thick_by_direct_absorption_percent": 0.3}, "structure": {"cell": {"a": 5.99, "b": 7.963, "c": 8.623}, "sites": [["Ag", "4c", 0.25, 0.25, 0.25], ["Sr", "4a", 0, 0, 0], ["As", "4e", 0, 0.25, 0.6116], ["O", "8h", 0, 0.0706, 0.7119], ["O", "8i", 0.2351, 0.25, 0.494]], "relaxed_in": "r²SCAN", "starting_structure": "a calculated one from the Alexandria database"}, "ground_state": {"method": "r²SCAN", "program": "dft", "energy_above_hull_meV_per_atom": 90, "magnetic_order": "none"}, "notes_on_the_results": {"notes": ["Every transition is moved up by 1.02 eV, which makes the least direct gap 3.06 eV, as in HSE06. That is also its band gap.", "The transition across r²SCAN's least direct gap, at Γ, is forbidden or nearly so: its Kane energy 2|p|²/m is under 0.01 eV. The first transition at that point whose mean Kane energy is 1 eV or more lies 1.74 eV higher.", "Direct absorption that is under 1 per μm, but can still matter in a thick piece, begins at the least direct gap of 3.06 eV.", "Some polarisation reaches 1 per μm at 3.95 eV, and at 4.58 eV all of them do, a spread of 0.63 eV. By axis, it is first reached at 3.95 eV along a, 4.12 eV along b and 4.58 eV along c.", "Up to 10 eV, the mean ε₂, smoothed by 0.1 eV, has peaks of 3.1 at 5.1 eV and 3.5 at 8.0 eV.", "Sunlight (AM1.5G) offers 1.5 mA/cm² above the band gap of 3.06 eV, of which a film 500 nm thick on a mirror, with no reflection at its front, absorbs 0.1. With only the radiative loss of a perfect absorber with that gap, a film's efficiency would be 0.3%."]}, "run_times": {"this_property": ["HSE06 single point with band energies (14 atoms, 45 k-points, bands at 2 k-points): 19 s on 16 vCPUs (AMD EPYC).", "r²SCAN single point with independent-particle optics (14 atoms, 96 k-points, 48-point k-mesh for the optics, 122 bands, k·p interpolation between the k-points): 39 s on 4 vCPUs (AMD EPYC).", "r²SCAN single point with independent-particle optics (14 atoms, 96 k-points, 1 k-point for the optics, 31 empty bands): 15 s on 4 vCPUs (AMD EPYC).", "Together these used 8.7 vCPU-minutes."]}}